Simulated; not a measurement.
{"formula": "Y4Zn5Ge6", "space_group": "Cmc2_1", "property": "phonon-limited electrical resistivity", "method": {"name": "An attempt at harmonic phonons and their coupling to the electrons by linear response in PBEsol, without spin–orbit coupling, and then at the Boltzmann equation, whose result our own script scales to the converged plasma energy", "program": "dft", "known_error": "In our tests on 16 compounds, which were without spin–orbit coupling, it gave 0.45 to 1.6 times the measured resistivities, and typically 0.75 times. Those runs had passed the checks that this one failed."}, "notes": ["It's in PBEsol since the DFT code's linear response in r²SCAN, as we've set it up, could have outlasted the time that we give a run."], "caution": "Some of these results are doubtful; see the notes after them.", "values": {"resistivity_300K_microohm_cm": null}, "structure": {"cell": {"a": 4.215, "b": 18.499, "c": 15.298}, "sites": [["Y", "4a", 0, 0.0173, 0], ["Y", "4a", 0, 0.0318, 0.2618], ["Y", "4a", 0, 0.1693, 0.8037], ["Y", "4a", 0, 0.1762, 0.4448], ["Zn", "4a", 0, 0.1509, 0.1267], ["Zn", "4a", 0, 0.2996, 0.1249], ["Zn", "4a", 0, 0.3456, 0.7715], ["Zn", "4a", 0, 0.3506, 0.4808], ["Zn", "4a", 0, 0.4339, 0.1832], ["Ge", "4a", 0, 0.114, 0.6181], ["Ge", "4a", 0, 0.2213, 0.9879], ["Ge", "4a", 0, 0.2258, 0.2636], ["Ge", "4a", 0, 0.4315, 0.9036], ["Ge", "4a", 0, 0.4331, 0.6287], ["Ge", "4a", 0, 0.4398, 0.3535]], "relaxed_in": "r²SCAN", "starting_structure": "a calculated one from the Materials Project"}, "ground_state": {"method": "r²SCAN", "program": "dft", "energy_above_hull_meV_per_atom": 0, "magnetic_order": "none"}, "notes_on_the_results": {"notes": ["No value is given. It is a semimetal or a poor metal, with a plasma energy of 1.3 eV in PBEsol, whose few carriers depend too much on the functional and the mesh.", "The run's numbers follow all the same. They may be far off.", "The DFT code relaxed the crystal again in PBEsol, where its volume is 2.9% smaller. Linear response gave its harmonic phonons and their coupling to the electrons, on a mesh that stands for a supercell 11 Å wide. The electrons' smearing of 0.4 eV, with which the phonons were calculated, can hide a weak charge-density wave. For the sums over the Fermi surface, the phonons and their coupling were interpolated onto a much denser mesh.", "By the Boltzmann equation, phonons give a perfect crystal 68.7 μΩ cm at 300 K, as the inverse of its mean conductivity. It is 54.2 along a, 110 along b and 61.9 along c.", "Carriers, in PBEsol: a plasma energy of 1.35 eV, 0.09 states per eV per atom at the Fermi level, and a root mean square speed of 0.38 × 10⁶ m/s. The plasma energy is a root mean square over directions. It is 1.48 along a, 1.09 along b and 1.44 along c.", "Scattering: λ = 0.12, and λ_tr = 0.12 with each collision counted by how much it turns the current. Half of λ_tr comes from phonons under 17.6 meV. The lifetime, by Drude's formula, is 39.2 fs.", "In μΩ cm, the resistivity is 1207 λ_tr over the square of the plasma energy in eV, times 0.96 for how fully 300 K excites the phonons, and times 0.90 for the rest: the current favours the states that scatter least, and the bands change within kT of the Fermi level. With only the temperature and the phonons' excitation changed, as in Ziman's formula, it rises by 0.361% per K at 300 K, and falls to 10.9 μΩ cm at 77 K, where that formula errs high. Half of the resistivity at 77 K comes from phonons under 13.9 meV.", "The mean free path, weighted by the current, is 17.4 nm. A square wire 8 nm wide along a, the best of three directions at right angles, would have 144 μΩ cm, if its walls scatter every electron diffusely. Wires in other directions may differ: in our two tests on cubic metals, they gave up to 7% more in NiAl, and about twice as much in ReO₃.", "By Drude's formula, the resistivity is scaled from the plasma energy on the Fermi surface's mesh to the converged one. The mean free path isn't scaled, and its change with the mesh isn't given. With an eighth of the points on the mesh for the Fermi surface, the resistivity comes out within 1%, and the wire's differs by under 1%. The full mesh's density of states is within 3% of the converged one. The phonons' own mesh wasn't refined. The phonons were calculated directly at none of the wavevectors that would double the primitive cell, so an instability there could be missed.", "The remaining notes are on the crystal's structure and ground state.", "The ground state's bands, in r²SCAN, touch or overlap only slightly, and that functional can close a real gap."]}, "run_times": {"this_property": ["PBEsol single point (30 atoms, 20 k-points): 24 s on 4 vCPUs (AMD EPYC).", "PBEsol single point (30 atoms, 180 k-points): 34 s on 16 vCPUs (Intel Xeon).", "PBEsol relaxation, 2 runs (30 atoms): 28 s (40 k-points, 6 steps) and 36 s (80 k-points, 5 steps) on 16 vCPUs (AMD EPYC).", "PBEsol DFPT electron–phonon coupling with its ground state, Boltzmann resistivity and Eliashberg equations (30 atoms, 81 k-points, 3-point q-mesh, 1,536-point fine k- and q-mesh): 3.0 h on 60 vCPUs (Intel Xeon).", "Together these used 182 vCPU-hours."]}}